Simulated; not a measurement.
{"formula": "Ga4SnS7", "space_group": "Pc", "property": "point defect", "of": {"defect": "Mg on Ga's site", "site": ["Ga", "2a", 0.5044, 0.0726, 0.0022]}, "method": {"name": "HSE06 supercell at one k-point, with the atoms held where r²SCAN left them after a search in PBEsol, and corrected for its size", "program": "VASP 6.6.1, with our DFT code for the band gap and the permittivities, and pydefect 0.10.1 for the correction", "known_error": "Only two deep acceptors' levels were checked, which were 0.06 and 0.13 eV deeper than measured; it binds localised holes less deeply than our study in r²SCAN, by up to 2 eV in the widest gaps."}, "notes": ["VASP then ran HSE06 on four of the defect's structures and on the perfect cell, with the atoms held. Those are the states that were stable in r²SCAN or might become so, and the hybrid hasn't tested any other charge. The valence-band top is the perfect cell's highest level, moved by r²SCAN's step from its k-point to the true top, and the gap of 3.2 eV is HSE06's by our DFT code. These values leave out spin–orbit coupling, which hardly changes the ground state's gap.", "This Mg has no valence electron left to give once the defect's charge is −1, so at +1 the further holes are on the host's atoms. Only the nearest neighbours are listed, so longer bonds may be left out.", "The remaining notes are on the crystal's structure and ground state.", "The gap in r²SCAN is typically 20 to 30% too narrow, by our tests."], "caution": "Some of these results are doubtful; see the notes after them.", "values": {"host_band_gap_eV": 3.24, "stable_charges": [1, 0, -1], "transition_levels": [{"charges": "+1/0", "above_valence_band_eV": 0.64, "below_conduction_band_eV": 2.6}, {"charges": "0/-1", "above_valence_band_eV": 0.66, "below_conduction_band_eV": 2.58}]}, "structure": {"cell": {"a": 7.31, "b": 6.42, "c": 12.515, "beta": 106.36}, "sites": [["Ga", "2a", 0, 0.0605, 0], ["Ga", "2a", 0.2491, 0.4251, 0.508], ["Ga", "2a", 0.3703, 0.2469, 0.2424], ["Ga", "2a", 0.5044, 0.0726, 0.0022], ["Sn", "2a", 0.8489, 0.3677, 0.1984], ["S", "2a", 0.0916, 0.0642, 0.1915], ["S", "2a", 0.2163, 0.2435, 0.9294], ["S", "2a", 0.3629, 0.4198, 0.6924], ["S", "2a", 0.4771, 0.2628, 0.4367], ["S", "2a", 0.6029, 0.0608, 0.1935], ["S", "2a", 0.7325, 0.2586, 0.9565], ["S", "2a", 0.9626, 0.2702, 0.4358]], "relaxed_in": "r²SCAN", "starting_structure": "a measured one from the Crystallography Open Database"}, "ground_state": {"method": "r²SCAN", "program": "our DFT code", "energy_above_hull_meV_per_atom": 0, "magnetic_order": "none"}, "notes_on_the_results": {"notes": ["Charges from +1 to −1 were calculated, in a supercell of 48 atoms whose images lie 9.7 Å apart. There, at one mean-value k-point, away from Γ, VASP relaxed twelve defect structures with PBEsol, and then, with r²SCAN, the best at each charge that the defect held. A relaxation stops, often at its first step in the second functional, once it is predicted to gain under 4 meV more in the first or 8 meV in the second, and that gain is counted. One that runs out of steps may have up to 50 meV left. The size correction (after Kumagai and Oba) uses a static permittivity of 8 to 21 by axis. Of three sites it is on the one that is lowest at a charge of −1, by 0.04 and 0.12 eV in PBEsol. Its other charges were started only there, and on another site its levels may differ. Of the four sites that Ga has, only three were calculated.", "As the Fermi level rises through the gap, the defect's charge goes from +1 to 0, then −1. (+1/0) lies 0.64 eV above the valence-band top and 2.60 eV below the conduction-band bottom. (0/−1) lies 0.66 eV above the valence-band top and 2.58 eV below the conduction-band bottom.", "Counting from the valence-band top, the study from r²SCAN's energies, in the same gap, has (+1/0) unsettled at 0.34 eV; (0/−1) at 0.81 eV. That study's energy at a charge of 0 isn't plain r²SCAN's, whose self-interaction tends to spread a carrier. The trapped hole's energy is taken from its orbital, as calculated in the same structure without that carrier.", "At a charge of −1, it has 4 S at 2.38 to 2.44 Å, where Ga had 4 S at 2.25 to 2.32 Å. At a charge of 0, with one unpaired electron and 61% of the atoms' spin on one Sn and one S, it has 4 S at 2.39 to 2.47 Å, where Ga had 4 S at 2.25 to 2.32 Å. At a charge of +1, it has 4 S at 2.38 to 2.53 Å, where Ga had 4 S at 2.25 to 2.32 Å, and one S atom has moved 1.0 Å towards the defect's site.", "With self-interaction taken out, the study in r²SCAN traps a hole 0.81 eV from the valence-band top, at a charge of 0. Methods can differ by half an eV or more on such a carrier, even on one structure.", "The charge 0 is stable by only 0.01 eV, which is within this method's error, so it may not be stable at all. In the study in r²SCAN, the last hole at a charge of +1 is bound hardly more deeply, if at all, than one that traps itself in the perfect crystal, which gains perhaps 0.30 eV with its self-interaction avoided. So it may belong or pass to the host, and that charge may not be stable. HSE06 often makes so wide a gap too narrow, by a few tenths of an eV or, in the widest, by over 2 eV, so levels may lie further from one edge or both than is given, and one just inside the true gap may be missed."]}, "run_times": {"this_property": ["Our DFT code, r²SCAN single point (24 atoms, 24 k-points): 23 s on 4 vCPUs (AMD EPYC).", "Our DFT code, HSE06 single point with band energies (24 atoms, 24 k-points, bands at 2 k-points): 3.1 min on 32 vCPUs (AMD EPYC).", "Our DFT code, r²SCAN single point with band energies (24 atoms, 36 k-points, bands at 4 k-points): 13 s on 16 vCPUs (AMD EPYC).", "Our DFT code, r²SCAN DFPT Γ-point phonons, permittivity and Born charges with their ground state (24 atoms, 36 k-points, further k-points of its own for the field's response): 2.8 min on 16 vCPUs (AMD EPYC).", "pydefect, finite-size charge corrections, 19 runs: 2 to 3 s each on 4 vCPUs, summing to 44 s.", "Its runs, timed or not, include those on the perfect crystal, and the semilocal search for the defect's structures."]}}